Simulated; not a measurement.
{"property": "core-level binding energies and their shifts (XPS)", "surface": "bare cubic TaN(100), distorted", "species": "Hacac (acetylacetone (enol)), adsorbed whole. 2 of its O are each bonded to 1 Ta of the surface; 2 of its C are each bonded to 1 Ta of the surface.", "series": ["Core levels after adsorption of the β-diketones on bare cubic TaN(100), distorted, changing the end groups", "Core levels after adsorption of Hacac on the bare (100) faces of cubic nitrides and carbides, changing the compound"], "slab": "The slab was cut from the bulk crystal, with 3 atomic layers. The lowest is held at the bulk's places. The best arrangements from annealing with the learned potential PET-MAD-S were at most 0.01 eV lower in DFT. Here its cell has 48 Ta, 48 N, 5 C, 2 O and 8 H in all, on 1.54 nm², which makes 0.65 of the added species per nm². Real cubic TaN has vacancies. This perfect, thin slab distorts, which lifts one top N in four and lowers the energy by about 0.17 eV for each top Ta. That pattern is this cell's, not a measured one, and an adsorbate can change it. The clean face is metastable, as a rearranged form of a slab of 64 atoms lies about 0.9 eV lower in r²SCAN+rVV10.", "definition": "A binding energy is the energy that takes one electron out of that atom's core shell, with the other electrons relaxed and the nuclei held, as in the main line of an X-ray photoelectron spectrum (XPS). It counts from the Fermi level. For a shift from a gas, the clean face's work function is added. A shift is this line less the other, so that a positive one is a higher binding energy. Its initial-state part is the change in the depth of the shell's Kohn–Sham level without a hole, and its final-state part is the rest, which is negative where the hole is better screened. Satellites, multiplets and vibrations are left out.", "method": "Plane-wave PAW DFT in VASP 6.6.1, in r²SCAN, RPBE and PBEsol, all on that one structure, with a cutoff of 450 eV, real-space projectors, Gaussian smearing of 0.15 eV, a Γ-centred 3×3 mesh, and the Coulomb kernel cut off across the vacuum. The PAW files are Ta_pv, N_GW, C, O and H. Each energy is the difference of two self-consistent total energies, with and without the hole (ΔSCF). The hole is spherical and has no spin, and the rest of the core is frozen. The runs have no spin. The electron goes to the Fermi level. Our own classical correction, for a charge and its mirror image with the calculated dipole, takes out the repulsion of the hole's periodic images. Charges are Bader's, from critic2, and count the hole's own. They're only a rough guide to a shift, since a hole makes its atom's basin swell, and the border between two atoms of one element moves easily. So a species' gain of Bader electrons overstates what the hole draws from the slab, most of all where its atom is bonded to the surface. A bond here is a distance within about 0.4 Å of the sum of two covalent radii.", "scale": "The calculation gives only differences, so each functional is made to match one measured line of each element, which no shift depends on: O 1s at 539.9 eV in H2O gas (as given by Ozaki et al., 2016); C 1s at 290.84 eV in CH4 gas (as given by Wang and Chong, 2025); Ta 4f7/2 at 21.6 eV from the Fermi level in tantalum (as given by the X-Ray Data Booklet); N 1s at 405.52 eV in NH3 gas (as given by Jana and Herbert, 2023).", "known_errors": "Our lab check was on faces of metals, clean and with atoms or small molecules. r²SCAN missed 19 measured shifts of the substrate's own top atoms by 0.07 eV on average, or 20% of their mean size (RPBE by 0.06 eV and PBEsol by 0.06 eV), and by 0.1 at most, and had the right sign in 15 of the 15 of 0.2 eV or more. It missed 34 binding energies by 0.20 eV on average, or 0.05% (RPBE by 0.26 eV and PBEsol by 0.27 eV), and by 0.7 at most. In a change of those from one species or surface to another it missed by 0.29 eV, or 23% of the changes' mean size. That met our own marks. It had no case like this one, with such a species on this sort of substrate, so these values' errors may be larger. The scale of Ta is set in a metallic crystal, and carries over to other materials less well. On such scales r²SCAN's binding energies of gases were off from measurements by -0.1 to +0.1 eV for Sn, -1.2 to -0.3 eV for Ti, -1.1 to -0.3 eV for Cr, +0.3 to +0.4 eV for Fe and +0.2 to +0.9 eV for Co (at most 0.3%), and no other element was tested. A distance between such a line and another element's has that error too, and shifts between like compounds should be surer. On the molecules by which we chose the PAW files, r²SCAN's shifts differed on average from those of all-electron PySCF, whose whole core relaxes, by 0.03 eV for O (2%; 8 molecules; 0.05 eV in the final-state part alone), 0.05 eV for C (1%; 10 molecules; 0.03 eV in the final-state part alone), 0.19 eV for Ta (6%; 3 molecules; 0.07 eV in the final-state part alone) and 0.04 eV for N (1%; 8 molecules; 0.02 eV in the final-state part alone). In tests on Al, Cu or Ru, a line moved by 0.02 eV on average and 0.07 at most with the holes twice as far apart, at the same coverage (6 holes, in PBEsol); by 0.01 eV on average and 0.02 at most with a finer k-mesh (6 holes, in PBEsol); by 0.04 eV on average and 0.14 at most with a cutoff of 600 eV and exact projectors (6 holes, in r²SCAN). At the top of a tall species the holes' distance moved one by 0.11 eV. No thicker slab of a metal was tested. No shift of a surface species from a free molecule was checked against measurements, and such a one also has the error of the face's vacuum level. The lines are for this coverage, and include the field of the species in the other cells. In three PBEsol tests outside metals, a quarter of the coverage moved a line by 0.14 to 0.37 eV, or 14 to 27% of the species' change to the vacuum level. A line also depends on its structure: bonds 0.02 Å shorter moved one molecule's Hf 4f by 0.22 eV.", "substrate": {"about": "Its own lines are of a hole in a supercell of 128 atoms of the bulk crystal, at the slab's calculated lattice. The scales' crystals have lattices of their own, so even a pure metal's line can differ a little from the one that sets its scale.", "doubt": "Ta's levels in the clean slab's middle lie 0.8 eV higher than the bulk's, from the Fermi level in r²SCAN. So the slab is probably too thin, or too distorted, and its lines and shifts may be off by as much.", "binding_energy_eV": {"Ta 4f7/2": {"r²SCAN": 24.02, "RPBE": 23.92, "PBEsol": 23.89}, "N 1s": {"r²SCAN": 398.42, "RPBE": 398.45, "PBEsol": 398.64}}, "clean_face's_work_function_eV": {"r²SCAN": 3.28, "RPBE": 3.18, "PBEsol": 3.49}, "work_function_with_the_species_in_r²SCAN_eV": 3.2}, "lines": [{"line": "O 1s", "atom": "O1", "which_is": "O in Hacac, bonded to H and C, and to Ta of the surface", "atoms_like_it_with_itself": 1, "bond_lengths_ang": {"H": [0.98], "C": [1.53], "surface Ta": [2.23]}, "hydrogen_bonds": ["donated to O, 1.81 Å from the H"], "height_over_the_clean_face's_outermost_heavy_atom_ang": 1.4, "binding_energy_eV": {"r²SCAN": 533.15, "RPBE": 533.08, "PBEsol": 533.12}, "shifts": [{"from": "free Hacac's O bonded to H and C", "eV": {"r²SCAN": -2.26, "RPBE": -2.31, "PBEsol": -2.11}, "initial-state_part_in_r²SCAN_eV": 0.21, "final-state_part_in_r²SCAN_eV": -2.47}], "in_r²SCAN": {"bader_charge_without_and_with_the_hole_e": [-1.18, -0.77], "species'_gain_of_bader_electrons_with_the_hole": 0.49, "correction_for_the_hole's_images_already_included_eV": -0.01}}, {"line": "C 1s", "atom": "C2", "which_is": "C in Hacac, bonded to 2 C and O, and to Ta of the surface", "atoms_like_it_with_itself": 1, "bond_lengths_ang": {"C": [1.49, 1.52], "O": [1.53], "surface Ta": [2.31]}, "height_over_the_clean_face's_outermost_heavy_atom_ang": 1.5, "binding_energy_eV": {"r²SCAN": 285.78, "RPBE": 285.72, "PBEsol": 285.82}, "shifts": [{"from": "free Hacac's C bonded to O and 2 C (the one at 292.87 eV in r²SCAN, 1.31, 1.38 and 1.49 Å from its heavy neighbours)", "eV": {"r²SCAN": -3.82, "RPBE": -3.74, "PBEsol": -3.56}, "initial-state_part_in_r²SCAN_eV": -1.25, "final-state_part_in_r²SCAN_eV": -2.57}], "in_r²SCAN": {"bader_charge_without_and_with_the_hole_e": [0.11, -0.68], "species'_gain_of_bader_electrons_with_the_hole": 0.62, "correction_for_the_hole's_images_already_included_eV": -0.02}}, {"line": "O 1s", "atom": "O3", "which_is": "O in Hacac, bonded to C, and to Ta of the surface", "atoms_like_it_with_itself": 1, "bond_lengths_ang": {"C": [1.35], "surface Ta": [2.08]}, "hydrogen_bonds": ["accepted from O, 1.81 Å from the H"], "height_over_the_clean_face's_outermost_heavy_atom_ang": 1.4, "binding_energy_eV": {"r²SCAN": 531.8, "RPBE": 531.72, "PBEsol": 531.84}, "shifts": [{"from": "free Hacac's O bonded to C", "eV": {"RPBE": -2.22, "PBEsol": -2.0}, "initial-state_part_in_r²SCAN_eV": 0.27, "final-state_part_in_r²SCAN_eV": -2.4}], "in_r²SCAN": {"bader_charge_without_and_with_the_hole_e": [-1.24, -0.75], "species'_gain_of_bader_electrons_with_the_hole": 0.5, "correction_for_the_hole's_images_already_included_eV": -0.01}}, {"line": "C 1s", "atom": "C4", "which_is": "C in Hacac, bonded to H and 2 C, and to Ta of the surface", "atoms_like_it_with_itself": 1, "bond_lengths_ang": {"H": [1.09], "C": [1.38, 1.49], "surface Ta": [2.78]}, "height_over_the_clean_face's_outermost_heavy_atom_ang": 1.8, "binding_energy_eV": {"r²SCAN": 284.75, "RPBE": 284.69, "PBEsol": 284.77}, "shifts": [{"from": "free Hacac's C bonded to H and 2 C", "eV": {"r²SCAN": -2.11, "RPBE": -2.18, "PBEsol": -1.98}, "initial-state_part_in_r²SCAN_eV": 0.54, "final-state_part_in_r²SCAN_eV": -2.65}], "in_r²SCAN": {"bader_charge_without_and_with_the_hole_e": [-0.22, -1.27], "species'_gain_of_bader_electrons_with_the_hole": 0.65, "correction_for_the_hole's_images_already_included_eV": -0.01}}, {"line": "C 1s", "atom": "C5", "which_is": "C in Hacac, bonded to O and 2 C", "atoms_like_it_with_itself": 1, "bond_lengths_ang": {"O": [1.35], "C": [1.38, 1.5]}, "height_over_the_clean_face's_outermost_heavy_atom_ang": 1.8, "binding_energy_eV": {"r²SCAN": 286.32, "RPBE": 286.16, "PBEsol": 286.29}, "shifts": [{"from": "free Hacac's C bonded to O and 2 C (the one at 292.87 eV in r²SCAN, 1.25, 1.43 and 1.50 Å from its heavy neighbours)", "eV": {"r²SCAN": -3.27, "RPBE": -3.28, "PBEsol": -3.06}, "initial-state_part_in_r²SCAN_eV": -0.18, "final-state_part_in_r²SCAN_eV": -3.09}], "in_r²SCAN": {"bader_charge_without_and_with_the_hole_e": [0.61, -0.61], "species'_gain_of_bader_electrons_with_the_hole": 0.76, "correction_for_the_hole's_images_already_included_eV": -0.01}}, {"line": "C 1s", "atom": "C6", "which_is": "C in Hacac, bonded to 3 H and C", "atoms_like_it_with_itself": 2, "bond_lengths_ang": {"H": [1.09, 1.09, 1.1], "C": [1.52]}, "height_over_the_clean_face's_outermost_heavy_atom_ang": 2.6, "binding_energy_eV": {"r²SCAN": 285.35, "RPBE": 285.31, "PBEsol": 285.21}, "shifts": [{"from": "free Hacac's C bonded to 3 H and C (the one at 291.21 eV in r²SCAN, 1.49 Å from its heavy neighbour)", "eV": {"RPBE": -2.63, "PBEsol": -2.5}, "initial-state_part_in_r²SCAN_eV": -0.51, "final-state_part_in_r²SCAN_eV": -2.07}], "in_r²SCAN": {"bader_charge_without_and_with_the_hole_e": [0.0, -1.13], "species'_gain_of_bader_electrons_with_the_hole": 0.44, "range_of_the_like_atoms'_initial-state_shifts_from_this_one_eV": [0.0, 0.32], "correction_for_the_hole's_images_already_included_eV": -0.05}}, {"line": "Ta 4f7/2", "atom": "Ta7", "which_is": "surface Ta bonded to 5 N, and to C of the species", "atoms_like_it_with_itself": 2, "bond_lengths_ang": {"N": [2.19, 2.21, 2.22, 2.25, 2.3], "species C": [2.31]}, "height_over_the_clean_face's_outermost_heavy_atom_ang": -0.6, "binding_energy_eV": {"r²SCAN": 23.82, "RPBE": 23.65, "PBEsol": 23.61}, "shifts": [{"from": "the substrate's own line", "eV": {"r²SCAN": -0.2, "RPBE": -0.26, "PBEsol": -0.29}, "initial-state_part_in_r²SCAN_eV": -0.3, "final-state_part_in_r²SCAN_eV": 0.1}], "in_r²SCAN": {"bader_charge_without_and_with_the_hole_e": [1.94, 1.42], "range_of_the_like_atoms'_initial-state_shifts_from_this_one_eV": [0.0, 0.15], "correction_for_the_hole's_images_already_included_eV": 0.0}}, {"line": "Ta 4f7/2", "atom": "Ta8", "which_is": "surface Ta bonded to 5 N, and to O of the species", "atoms_like_it_with_itself": 2, "bond_lengths_ang": {"N": [2.18, 2.21, 2.21, 2.23, 2.23], "species O": [2.23]}, "height_over_the_clean_face's_outermost_heavy_atom_ang": -0.7, "binding_energy_eV": {"r²SCAN": 24.12, "RPBE": 23.97, "PBEsol": 23.93}, "shifts": [{"from": "the substrate's own line", "eV": {"r²SCAN": 0.1, "RPBE": 0.05, "PBEsol": 0.04}, "initial-state_part_in_r²SCAN_eV": 0.02, "final-state_part_in_r²SCAN_eV": 0.08}], "in_r²SCAN": {"bader_charge_without_and_with_the_hole_e": [2.01, 1.5], "range_of_the_like_atoms'_initial-state_shifts_from_this_one_eV": [0.0, 0.07], "correction_for_the_hole's_images_already_included_eV": 0.0}}], "agreement_of_the_functionals": {"shifts_whose_sign_they_agree_on": 7, "shifts_whose_sign_they_disagree_on": 0, "other_shifts_within_0.1_eV_of_zero_in_one_or_more": 1, "their_mean_span": "0.17 eV, or 8% of the shifts' mean size"}, "clean_face's_top_atoms'_binding_energies_in_r²SCAN_eV": ["Ta bonded to 5 N, 0.7 Å deep: 23.85"], "structure": {"about": "In Å, with z along the outward normal. The atoms with lines are numbered, and the rest of the species and the slab's nearest atoms follow.", "cell_ang": [[12.409, 0.0, 0.0], [0.0, 12.409, 0.0], [0.0, 0.0, 19.0]], "atoms": ["O1 0.00 0.00 0.00", "C2 1.51 -0.21 0.09", "O3 -0.33 -2.66 0.00", "C4 1.80 -1.64 0.42", "C5 0.95 -2.72 0.42", "C6 1.98 0.73 1.19", "Ta7 2.40 0.22 -1.99", "Ta8 -0.74 0.30 -2.08", "C 1.32 -4.01 1.10", "H 1.03 -4.86 0.48", "H 0.76 -4.09 2.04", "H 2.39 -4.07 1.31", "H 2.76 -1.79 0.90", "H 1.51 0.50 2.16", "H 3.06 0.65 1.30", "H 1.74 1.76 0.93", "H -0.39 -0.87 0.24", "Ta -0.82 -2.83 -2.01", "N -0.76 0.08 -4.26", "N 3.84 1.83 -1.66", "N 4.02 -1.26 -1.70", "N -2.26 -1.24 -1.65", "N 0.80 1.88 -2.01", "N 0.80 -1.32 -2.18", "N -2.32 1.84 -1.76", "N 2.37 0.45 -4.23", "N 0.80 -4.41 -2.05", "Ta 2.44 -2.75 -2.05", "Ta 3.77 -1.28 -4.06", "Ta 0.61 1.79 -4.18", "Ta -2.15 1.82 -4.12", "Ta 5.36 0.36 -2.11", "Ta -3.74 0.19 -2.11", "Ta -2.40 -1.29 -4.05", "Ta 1.00 -1.27 -4.27", "Ta 4.02 1.81 -4.07", "Ta 2.45 6.43 -2.12", "Ta -0.86 3.46 -2.11", "N -2.35 -4.41 -1.78", "Ta 2.45 3.43 -2.12", "N 3.84 8.03 -1.64"]}, "run_times": ["the ground state of a slab in VASP, in PBEsol and then RPBE and then r²SCAN (111 atoms): 1,516 s on 16 vCPUs (Intel Xeon).", "a core hole of a slab in VASP, in PBEsol and then RPBE and then r²SCAN, 8 runs (111 atoms): 2,212 to 3,271 s each on 16 vCPUs (AMD EPYC)."]}